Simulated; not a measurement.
{"material": "LaPt₅ on AlP(001)", "family": "metallic compounds on III–V and II–VI semiconductors", "design": {"semiconductor": "AlP", "face": "(001)", "contact": "LaPt5"}, "name": "LaPt₅ on AlP(001)", "semiconductor": "AlP", "semiconductor_face": "(001)", "contact": "LaPt5", "contact_structure": "relaxed from COD 1523073", "contact_space_group": "P6/mmm", "spin": "none, so any magnetic order is left out", "terminating_element": null, "segregated_element": null, "method": "Periodic cells of alternating semiconductor and contact, each with two interfaces and its own orientation of the contact, which takes the strain. The learned potential PET-MAD chose each cell's endings and arrangement. Our DFT code then relaxed all but the semiconductor's middle in r²SCAN (PAW, 480 eV). A barrier joins r²SCAN's Fermi level to the bulk's HSE06 band edges through the electrostatic potential in that middle, with spin–orbit coupling in the valence edge. It and the interface energy are means of the cell's two interfaces. The interface energy is against the bulk semiconductor and the strained contact, whose strain energy is the learned potential's, at the chemical potentials given, which are in the middle of any range that is left free, and against the pure element for any added atoms. That with no reservoir has each cell at the potentials that favour it least, of those that the two crystals allow. A relaxation has settled once its forces are under 0.12 eV/Å and the next step promises under 0.03 eV, or once they are under 0.35 eV/Å and two steps have gained under 0.03 eV.", "check_against_measurements": {"summary": "This method failed its comparison with measurements on such contacts. Against 47 published barriers of cleanly laid contacts on III–V crystals, nearly all pure metals and two on an antimony-covered face, it was 0.30 eV off (root mean square), and 0.19 eV too low on average. The difference between two contacts on one crystal was 0.22 eV off, which is worse than the 0.17 eV of predicting none, though the difference between two semiconductors under one metal did beat that. These compounds, the ordered alloys and interface energies are unchecked. So these values are this method's, and aren't known to be a real contact's.", "properties": {}}, "notes": ["every interface is clean and at 0 K; the search lets the outer 3 to 4 Å of each crystal mix, which for a reactive metal can take up most or all of the contact, as that may be only 11 Å thick", "the search is short and can miss the lowest arrangement, and the barriers have no image lowering or band bending", "the k-mesh is shifted to leave out the zone's centre, so states at a band's very edge aren't sampled; a negative barrier means that the Fermi level lies in the band, and its size is rough", "VASP supplied the band edges' small steps from the k-mesh to the true extrema, and the spin–orbit shift"], "caution": "Some of these results are doubtful; see the notes after them.", "electron_barrier_eV": 0.84, "hole_barrier_eV": 1.42, "hse06_band_gap_eV": 2.26, "interface_energy_J_per_m2": 0.41, "interface_energy_with_no_reservoir_J_per_m2": 0.87, "values_are": "means over the cells", "cells_without_a_result": 0, "barrier_standard_error_eV": 0.08, "barrier_standard_error_is": "from the 0.14 eV by which such a contact's cells usually scatter", "chemical_potentials_against_the_elements_eV": {"Al": -0.75, "P": -0.75, "La": -2.51, "Pt": -0.5}, "cells": [{"contact_face": "(0001)", "contact_strains_percent": [0.8, -3.0], "area_angstrom2": 74.9, "formula": "Al49La9P45Pt43", "electron_barrier_eV": 0.77, "hole_barrier_eV": 1.48, "interface_energy_J_per_m2": 0.2, "rough_electron_barriers_at_the_semiconductors_upper_and_lower_faces_from_the_field_in_its_middle_eV": [0.96, 0.59], "k_mesh": [6, 2, 1], "largest_force_eV_per_angstrom": 0.042, "relaxation_settled": true, "thickest_mixed_layer_angstrom": 4.0, "contact_atoms": 52, "contact_atoms_over_3.6_angstrom_from_the_semiconductors": 22, "structure_from_the_learned_potential": {"lattice_angstrom": [[3.869, 3.869, 0.0], [-11.608, 7.738, 0.0], [-3.101, 3.263, 37.832]], "species": ["Pt", "Pt", "Pt", "Pt", "Pt", "Pt", "Pt", "Pt", "Pt", "La", "La", "La", "Al", "Pt", "Pt", "Pt", "Pt", "Pt", "Pt", "Al", "Al", "Pt", "P", "P", "P", "P", "P", "Al", "Al", "Al", "Al", "Al", "P", "P", "P", "P", "P", "Al", "Al", "Al", "Al", "Al", "P", "P", "P", "P", "P", "Al", "Al", "Al", "Al", "Al", "P", "P", "P", "P", "P", "Al", "Al", "Al", "Al", "Al", "P", "P", "P", "P", "P", "Al", "Al", "Al", "Al", "Al", "P", "P", "P", "P", "P", "Al", "Al", "Al", "Al", "Al", "P", "P", "P", "P", "P", "Al", "Al", "Al", "Al", "Al", "P", "P", "P", "P", "P", "Al", "Al", "Al", "Al", "Al", "P", "P", "P", "P", "Pt", "Pt", "Pt", "Al", "Pt", "Pt", "Al", "Pt", "Al", "Pt", "Al", "Al", "P", "Pt", "Pt", "Pt", "Pt", "Pt", "Al", "La", "La", "La", "Pt", "Pt", "Pt", "Pt", "Pt", "Pt", "Pt", "Pt", "Pt", "La", "La", "La", "Pt", "Pt", "Pt", "Pt", "Pt", "Pt"], "cartesian_positions_angstrom": [[-9.834, 9.166, -15.286], [-3.331, 2.74, -15.176], [-4.561, 7.875, -15.068], [-6.512, 5.937, -15.097], [-3.961, 5.267, -15.112], [-1.407, 4.69, -15.069], [-7.865, 11.113, -15.067], [1.161, 4.01, -15.027], [-9.1, 6.603, -15.041], [-7.043, 8.522, -13.504], [-2.138, 7.21, -13.28], [-0.982, 2.303, -13.247], [-10.209, 7.823, -13.124], [2.197, 2.484, -12.914], [0.121, 5.264, -12.781], [-4.886, 6.251, -12.745], [-7.936, 5.726, -12.7], [-3.706, 3.94, -11.643], [-7.827, 11.479, -11.106], [1.188, 3.784, -11.12], [-5.046, 8.034, -11.09], [-8.988, 8.007, -10.9], [-7.163, 9.311, -10.534], [-3.978, 5.893, -10.447], [0.034, 5.864, -10.426], [-7.696, 6.068, -10.33], [-0.12, 2.022, -10.191], [-1.963, 5.827, -9.09], [-5.78, 5.823, -8.908], [1.915, 1.804, -8.977], [-2.003, 1.994, -8.833], [-5.686, 9.702, -8.766], [-1.948, 7.717, -7.609], [1.953, 3.823, -7.59], [-1.975, 3.964, -7.561], [-5.772, 7.715, -7.481], [-9.673, 7.751, -7.426], [-11.647, 7.74, -6.136], [-3.835, 7.729, -6.147], [-7.712, 7.742, -6.12], [-0.001, 3.865, -6.188], [-3.893, 3.88, -6.171], [0.0, 1.935, -4.788], [-7.738, 5.804, -4.788], [-7.738, 9.673, -4.788], [0.0, 5.804, -4.788], [-3.869, 5.804, -4.788], [-5.804, 9.673, -3.42], [-1.935, 5.804, -3.42], [-5.804, 5.804, -3.42], [-9.673, 9.673, -3.42], [-1.935, 1.935, -3.42], [-9.673, 7.738, -2.052], [-5.804, 3.869, -2.052], [-5.804, 7.738, -2.052], [1.935, 3.869, -2.052], [-1.935, 3.869, -2.052], [-3.869, 7.738, -0.684], [0.0, 3.869, -0.684], [-3.869, 3.869, -0.684], [-7.738, 7.738, -0.684], [0.0, 0.0, -0.684], [-7.738, 5.804, 0.684], [0.0, 5.804, 0.684], [-3.869, 5.804, 0.684], [-7.738, 9.673, 0.684], [0.0, 1.935, 0.684], [-1.935, 5.804, 2.052], [-9.673, 9.673, 2.052], [-1.935, 1.935, 2.052], [-5.804, 5.804, 2.052], [-5.804, 9.673, 2.052], [-5.804, 3.869, 3.42], [1.935, 3.869, 3.42], [-1.935, 3.869, 3.42], [-5.804, 7.738, 3.42], [-9.673, 7.738, 3.42], [0.0, 3.869, 4.788], [-7.738, 7.738, 4.788], [0.0, 0.0, 4.788], [-3.869, 3.869, 4.788], [-3.869, 7.738, 4.788], [-0.005, 5.787, 6.165], [-7.749, 9.675, 6.175], [-0.01, 1.938, 6.17], [-3.849, 5.81, 6.14], [-7.736, 5.808, 6.145], [-5.783, 5.83, 7.483], [-5.792, 9.67, 7.52], [-1.941, 5.771, 7.543], [-1.948, 1.924, 7.548], [1.915, 1.961, 7.555], [-5.73, 3.9, 8.804], [-9.664, 7.733, 8.895], [-5.777, 7.735, 8.901], [-2.015, 3.83, 8.958], [1.895, 3.887, 8.974], [-3.763, 7.745, 10.164], [-11.582, 7.734, 10.278], [-7.724, 7.736, 10.266], [-0.104, 3.985, 10.337], [-3.958, 3.654, 10.38], [-7.701, 5.767, 11.523], [0.152, 1.928, 11.66], [-3.004, 6.076, 11.692], [-7.8, 9.658, 11.717], [-0.642, 5.741, 11.954], [-4.54, 4.719, 12.635], [-5.76, 9.764, 12.925], [1.08, 4.198, 12.937], [-9.692, 9.561, 13.287], [-0.948, 1.733, 13.686], [-4.846, 7.45, 13.798], [-6.929, 5.83, 13.706], [-3.15, 3.045, 13.813], [-2.492, 6.817, 13.876], [-7.484, 8.227, 13.947], [-7.664, 11.088, 14.011], [-0.998, 4.788, 14.326], [-8.335, 9.502, 15.844], [0.512, 1.061, 15.9], [-1.689, 3.197, 15.9], [-6.127, 7.17, 15.936], [-0.735, 6.465, 15.938], [-6.654, 4.535, 15.963], [1.328, 4.056, 16.349], [-9.194, 6.513, 16.293], [-3.659, 5.398, 16.481], [-4.459, 7.973, 17.982], [-3.171, 2.763, 18.222], [-9.661, 9.13, 18.258], [-1.225, 4.699, 18.267], [-7.774, 11.111, 18.175], [-6.396, 5.993, 18.321], [-1.875, 7.331, 18.186], [-0.616, 2.089, 18.201], [-7.076, 8.547, 18.163], [-3.859, 5.339, 20.517], [1.262, 3.998, 20.359], [-8.94, 6.661, 20.442], [-3.029, 8.263, 20.451], [-1.71, 3.065, 20.465], [-8.109, 9.684, 20.463], [-0.839, 6.283, 20.46], [0.445, 0.974, 20.49], [-5.912, 7.58, 20.447]]}, "structure_relaxed_in_r2scan": {"lattice_angstrom": [[3.869, 3.869, 0.0], [-11.608, 7.738, 0.0], [-3.143, 3.307, 37.84]], "species": ["Pt", "Pt", "Pt", "Pt", "Pt", "Pt", "Pt", "Pt", "Pt", "La", "La", "La", "Al", "Pt", "Pt", "Pt", "Pt", "Pt", "Pt", "Al", "Al", "Pt", "P", "P", "P", "P", "P", "Al", "Al", "Al", "Al", "Al", "P", "P", "P", "P", "P", "Al", "Al", "Al", "Al", "Al", "P", "P", "P", "P", "P", "Al", "Al", "Al", "Al", "Al", "P", "P", "P", "P", "P", "Al", "Al", "Al", "Al", "Al", "P", "P", "P", "P", "P", "Al", "Al", "Al", "Al", "Al", "P", "P", "P", "P", "P", "Al", "Al", "Al", "Al", "Al", "P", "P", "P", "P", "P", "Al", "Al", "Al", "Al", "Al", "P", "P", "P", "P", "P", "Al", "Al", "Al", "Al", "Al", "P", "P", "P", "P", "Pt", "Pt", "Pt", "Al", "Pt", "Pt", "Al", "Pt", "Al", "Pt", "Al", "Al", "P", "Pt", "Pt", "Pt", "Pt", "Pt", "Al", "La", "La", "La", "Pt", "Pt", "Pt", "Pt", "Pt", "Pt", "Pt", "Pt", "Pt", "La", "La", "La", "Pt", "Pt", "Pt", "Pt", "Pt", "Pt"], "cartesian_positions_angstrom": [[-9.807, 9.162, -15.326], [-3.259, 2.736, -15.252], [-4.528, 7.865, -15.042], [-6.476, 5.938, -15.134], [-3.928, 5.256, -15.178], [-1.369, 4.719, -15.125], [-7.847, 11.108, -15.052], [1.191, 4.013, -15.032], [-9.056, 6.614, -15.017], [-7.007, 8.526, -13.557], [-2.063, 7.199, -13.333], [-0.99, 2.35, -13.252], [-10.204, 7.855, -13.143], [2.172, 2.503, -12.934], [0.153, 5.256, -12.776], [-4.81, 6.19, -12.777], [-7.851, 5.702, -12.694], [-3.803, 3.926, -11.415], [-7.806, 11.406, -11.1], [1.202, 3.732, -11.08], [-5.012, 8.018, -11.126], [-8.965, 8.029, -10.913], [-7.085, 9.243, -10.616], [-3.954, 5.987, -10.42], [0.016, 5.751, -10.405], [-7.688, 6.099, -10.358], [-0.161, 1.971, -10.204], [-1.97, 5.823, -9.065], [-5.781, 5.855, -8.916], [1.862, 1.787, -8.974], [-2.025, 1.986, -8.829], [-5.678, 9.71, -8.808], [-1.947, 7.734, -7.614], [1.937, 3.809, -7.586], [-1.98, 3.953, -7.546], [-5.779, 7.744, -7.483], [-9.675, 7.737, -7.434], [-11.65, 7.735, -6.14], [-3.837, 7.732, -6.155], [-7.715, 7.743, -6.122], [-0.008, 3.863, -6.187], [-3.902, 3.882, -6.172], [0.0, 1.935, -4.788], [-7.738, 5.804, -4.788], [-7.738, 9.673, -4.788], [0.0, 5.804, -4.788], [-3.869, 5.804, -4.788], [-5.804, 9.673, -3.42], [-1.935, 5.804, -3.42], [-5.804, 5.804, -3.42], [-9.673, 9.673, -3.42], [-1.935, 1.935, -3.42], [-9.673, 7.738, -2.052], [-5.804, 3.869, -2.052], [-5.804, 7.738, -2.052], [1.935, 3.869, -2.052], [-1.935, 3.869, -2.052], [-3.869, 7.738, -0.684], [0.0, 3.869, -0.684], [-3.869, 3.869, -0.684], [-7.738, 7.738, -0.684], [0.0, 0.0, -0.684], [-7.738, 5.804, 0.684], [0.0, 5.804, 0.684], [-3.869, 5.804, 0.684], [-7.738, 9.673, 0.684], [0.0, 1.935, 0.684], [-1.935, 5.804, 2.052], [-9.673, 9.673, 2.052], [-1.935, 1.935, 2.052], [-5.804, 5.804, 2.052], [-5.804, 9.673, 2.052], [-5.804, 3.869, 3.42], [1.935, 3.869, 3.42], [-1.935, 3.869, 3.42], [-5.804, 7.738, 3.42], [-9.673, 7.738, 3.42], [0.0, 3.869, 4.788], [-7.738, 7.738, 4.788], [0.0, 0.0, 4.788], [-3.869, 3.869, 4.788], [-3.869, 7.738, 4.788], [-0.008, 5.784, 6.164], [-7.75, 9.674, 6.174], [-0.01, 1.936, 6.171], [-3.849, 5.807, 6.14], [-7.735, 5.807, 6.146], [-5.784, 5.82, 7.488], [-5.793, 9.666, 7.52], [-1.942, 5.756, 7.551], [-1.948, 1.915, 7.552], [1.916, 1.955, 7.561], [-5.731, 3.886, 8.81], [-9.664, 7.728, 8.894], [-5.776, 7.731, 8.896], [-2.019, 3.814, 8.961], [1.9, 3.878, 8.977], [-3.772, 7.756, 10.159], [-11.577, 7.721, 10.282], [-7.723, 7.741, 10.258], [-0.097, 3.976, 10.34], [-3.959, 3.619, 10.386], [-7.684, 5.774, 11.509], [0.157, 1.923, 11.651], [-3.036, 6.088, 11.682], [-7.803, 9.644, 11.716], [-0.68, 5.716, 11.954], [-4.567, 4.73, 12.615], [-5.754, 9.796, 12.906], [1.094, 4.227, 12.934], [-9.677, 9.583, 13.284], [-0.937, 1.781, 13.674], [-4.855, 7.486, 13.772], [-6.931, 5.856, 13.703], [-3.149, 3.055, 13.782], [-2.509, 6.815, 13.883], [-7.478, 8.257, 13.935], [-7.663, 11.117, 14.002], [-0.988, 4.729, 14.289], [-8.319, 9.531, 15.85], [0.47, 1.062, 15.912], [-1.693, 3.189, 15.923], [-6.102, 7.208, 15.926], [-0.734, 6.404, 15.909], [-6.688, 4.553, 15.935], [1.318, 4.044, 16.324], [-9.204, 6.55, 16.232], [-3.66, 5.406, 16.462], [-4.45, 8.007, 17.959], [-3.168, 2.772, 18.222], [-9.655, 9.148, 18.253], [-1.241, 4.73, 18.268], [-7.777, 11.141, 18.16], [-6.391, 6.027, 18.318], [-1.86, 7.37, 18.124], [-0.61, 2.119, 18.21], [-7.058, 8.592, 18.143], [-3.83, 5.35, 20.47], [1.239, 3.995, 20.335], [-8.922, 6.699, 20.359], [-2.987, 8.242, 20.424], [-1.714, 3.042, 20.476], [-8.103, 9.719, 20.448], [-0.829, 6.34, 20.447], [0.442, 0.981, 20.5], [-5.92, 7.619, 20.41]]}}, {"contact_face": "(10-10)", "contact_strains_percent": [0.8, -0.3], "area_angstrom2": 119.8, "formula": "Al74La16P65Pt82", "electron_barrier_eV": 0.88, "hole_barrier_eV": 1.38, "interface_energy_J_per_m2": 0.46, "rough_electron_barriers_at_the_semiconductors_upper_and_lower_faces_from_the_field_in_its_middle_eV": [0.95, 0.81], "k_mesh": [6, 2, 1], "largest_force_eV_per_angstrom": 0.107, "relaxation_settled": true, "thickest_mixed_layer_angstrom": 2.5, "contact_atoms": 98, "contact_atoms_over_3.6_angstrom_from_the_semiconductors": 54, "structure_from_the_learned_potential": {"lattice_angstrom": [[3.869, 3.869, 0.0], [-15.477, 15.477, 0.0], [1.975, -3.8, 38.644]], "species": ["La", "La", "La", "La", "La", "Pt", "Pt", "Pt", "Pt", "Pt", "Pt", "Pt", "Pt", "Pt", "Pt", "Pt", "Pt", "Pt", "Al", "Pt", "Pt", "Al", "Al", "Al", "Al", "P", "P", "Al", "Pt", "Al", "La", "Al", "P", "P", "P", "P", "Pt", "P", "P", "P", "Al", "Al", "Al", "Al", "Al", "Al", "Al", "Al", "P", "P", "P", "P", "P", "P", "P", "P", "Al", "Al", "Al", "Al", "Al", "Al", "Al", "Al", "P", "P", "P", "P", "P", "P", "P", "P", "Al", "Al", "Al", "Al", "Al", "Al", "Al", "Al", "P", "P", "P", "P", "P", "P", "P", "P", "Al", "Al", "Al", "Al", "Al", "Al", "Al", "Al", "P", "P", "P", "P", "P", "P", "P", "P", "Al", "Al", "Al", "Al", "Al", "Al", "Al", "Al", "P", "P", "P", "P", "P", "P", "P", "P", "Al", "Al", "Al", "Al", "Al", "Al", "Al", "Al", "P", "P", "P", "P", "P", "P", "P", "P", "Al", "Al", "Al", "Al", "Al", "Al", "Al", "Al", "P", "P", "P", "P", "P", "P", "P", "P", "Al", "Al", "Al", "Al", "Al", "Al", "Al", "Pt", "Al", "Al", "Pt", "Pt", "Pt", "Pt", "Pt", "Pt", "Pt", "Pt", "Pt", "Pt", "Pt", "Pt", "Pt", "Pt", "Al", "Pt", "Pt", "Pt", "Pt", "Pt", "La", "La", "La", "La", "La", "Pt", "Pt", "Pt", "Pt", "Pt", "Pt", "Pt", "Pt", "Pt", "Pt", "Pt", "Pt", "Pt", "Pt", "Pt", "Pt", "Pt", "Pt", "Pt", "Pt", "La", "La", "La", "La", "La", "Pt", "Pt", "Pt", "Pt", "Pt", "Pt", "Pt", "Pt", "Pt", "Pt", "Pt", "Pt", "Pt", "Pt", "Pt", "Pt", "Pt", "Pt", "Pt", "Pt", "Pt", "Pt", "Pt", "Pt", "Pt"], "cartesian_positions_angstrom": [[-4.166, 10.106, -15.373], [-7.287, 13.088, -15.327], [-10.17, 16.344, -15.28], [-1.162, 7.022, -15.222], [2.052, 3.928, -15.256], [-10.677, 12.63, -15.061], [-4.63, 6.631, -15.077], [-13.751, 16.219, -15.113], [-7.697, 9.654, -15.027], [-1.43, 3.246, -14.987], [-12.064, 14.502, -13.714], [-3.109, 4.975, -13.667], [-5.943, 8.249, -13.34], [-12.118, 17.283, -13.196], [-9.376, 11.056, -13.088], [-9.333, 14.021, -13.022], [-2.224, 9.255, -12.978], [-0.074, 2.045, -12.886], [-14.367, 15.334, -12.995], [-6.319, 11.098, -12.884], [0.929, 6.159, -12.865], [-0.838, 4.481, -12.866], [-11.661, 12.186, -12.715], [-8.285, 8.796, -12.703], [-3.675, 7.115, -12.58], [-7.186, 13.481, -12.265], [-4.426, 9.549, -12.269], [-0.431, 8.016, -11.684], [-9.857, 17.356, -11.558], [-11.3, 15.141, -11.526], [2.084, 3.632, -11.38], [-8.035, 11.137, -11.092], [-0.053, 5.884, -10.534], [-0.045, 1.868, -10.416], [-3.996, 6.08, -10.36], [-11.571, 13.076, -10.312], [-4.054, 10.807, -10.48], [-7.649, 9.214, -9.914], [-7.629, 13.201, -10.08], [-11.672, 16.944, -10.022], [-2.017, 5.911, -9.067], [-1.999, 2.1, -9.028], [-2.148, 9.947, -9.063], [-9.705, 13.508, -8.907], [-9.653, 17.279, -8.86], [-5.571, 9.758, -8.853], [1.768, 1.782, -8.841], [-9.595, 9.559, -8.66], [1.89, 3.9, -7.662], [-1.947, 7.876, -7.699], [-1.959, 3.974, -7.614], [-9.661, 11.602, -7.5], [-13.572, 15.367, -7.501], [-9.661, 15.386, -7.481], [-5.713, 7.806, -7.483], [-5.803, 11.548, -7.336], [-7.659, 7.749, -6.122], [-7.758, 11.599, -6.088], [-0.046, 7.775, -6.223], [-3.792, 7.739, -6.17], [-0.066, -0.012, -6.175], [-0.027, 3.886, -6.199], [-11.596, 11.592, -6.131], [-11.615, 15.465, -6.144], [-7.738, 9.673, -4.788], [-7.738, 13.542, -4.788], [-3.869, 5.804, -4.788], [-3.869, 9.673, -4.788], [0.0, 1.935, -4.788], [0.0, 5.804, -4.788], [-11.608, 13.542, -4.788], [-11.608, 17.412, -4.788], [-5.804, 5.804, -3.42], [-5.804, 9.673, -3.42], [1.935, 5.804, -3.42], [-1.935, 5.804, -3.42], [-9.673, 17.412, -3.42], [1.935, 1.935, -3.42], [-5.804, 13.542, -3.42], [-9.673, 13.542, -3.42], [-5.804, 7.738, -2.052], [-5.804, 11.608, -2.052], [-1.935, 3.869, -2.052], [-1.935, 7.738, -2.052], [-13.542, 15.477, -2.052], [1.935, 3.869, -2.052], [-9.673, 11.608, -2.052], [-9.673, 15.477, -2.052], [0.0, 7.738, -0.684], [-3.869, 7.738, -0.684], [0.0, 0.0, -0.684], [0.0, 3.869, -0.684], [-11.608, 11.608, -0.684], [-11.608, 15.477, -0.684], [-7.738, 7.738, -0.684], [-7.738, 11.608, -0.684], [-3.869, 5.804, 0.684], [-3.869, 9.673, 0.684], [0.0, 1.935, 0.684], [0.0, 5.804, 0.684], [-11.608, 13.542, 0.684], [-11.608, 17.412, 0.684], [-7.738, 9.673, 0.684], [-7.738, 13.542, 0.684], [1.935, 5.804, 2.052], [-1.935, 5.804, 2.052], [-9.673, 17.412, 2.052], [1.935, 1.935, 2.052], [-5.804, 13.542, 2.052], [-9.673, 13.542, 2.052], [-5.804, 5.804, 2.052], [-5.804, 9.673, 2.052], [-1.935, 3.869, 3.42], [-1.935, 7.738, 3.42], [-13.542, 15.477, 3.42], [1.935, 3.869, 3.42], [-9.673, 11.608, 3.42], [-9.673, 15.477, 3.42], [-5.804, 7.738, 3.42], [-5.804, 11.608, 3.42], [0.0, 0.0, 4.788], [0.0, 3.869, 4.788], [-11.608, 11.608, 4.788], [-11.608, 15.477, 4.788], [-7.738, 7.738, 4.788], [-7.738, 11.608, 4.788], [-3.869, 3.869, 4.788], [-3.869, 7.738, 4.788], [-0.034, 1.939, 6.152], [-0.042, 5.828, 6.194], [-11.604, 13.548, 6.153], [-11.576, 17.408, 6.133], [-7.683, 9.646, 6.179], [-7.772, 13.541, 6.134], [-3.851, 5.791, 6.185], [-3.864, 9.682, 6.177], [-5.817, 13.473, 7.434], [1.95, 1.943, 7.447], [-5.793, 5.802, 7.531], [-9.659, 17.369, 7.537], [-1.966, 1.979, 7.548], [-9.69, 13.626, 7.545], [-5.755, 9.664, 7.608], [-1.956, 5.784, 7.633], [-9.691, 11.574, 8.671], [-13.506, 15.485, 8.787], [1.892, 3.864, 8.807], [-2.037, 7.778, 8.967], [-5.902, 11.635, 8.956], [-5.712, 7.682, 8.995], [-9.702, 15.512, 9.004], [-1.862, 3.848, 9.024], [-0.01, 0.087, 10.049], [-7.713, 7.984, 10.139], [-0.053, 7.596, 10.158], [-11.416, 11.567, 10.242], [-8.076, 11.519, 10.33], [-11.986, 15.654, 10.596], [0.946, 3.411, 10.944], [-4.835, 6.778, 11.088], [-2.371, 6.06, 11.066], [-5.133, 9.273, 11.093], [-2.694, 8.555, 11.152], [-1.505, 3.572, 11.423], [-9.698, 15.809, 11.474], [-5.978, 12.021, 11.626], [-8.364, 13.495, 11.683], [-11.141, 13.562, 11.812], [0.009, 5.778, 11.831], [-7.46, 9.711, 11.856], [-14.094, 16.458, 11.908], [-11.884, 17.859, 11.887], [-9.912, 10.991, 12.193], [2.557, 4.852, 12.318], [-3.63, 10.838, 12.382], [-3.9, 4.627, 12.47], [-13.387, 14.007, 12.71], [-11.995, 11.97, 13.878], [-2.407, 2.867, 13.989], [-5.692, 5.865, 13.947], [-8.843, 8.921, 14.031], [-14.995, 15.261, 14.162], [0.844, 3.156, 14.219], [-2.048, 6.38, 14.236], [-8.223, 12.422, 14.263], [-5.37, 9.229, 14.276], [-11.315, 15.668, 14.348], [-7.279, 7.365, 15.569], [-10.288, 10.595, 15.568], [-13.286, 13.724, 15.492], [-1.058, 1.25, 15.751], [-4.029, 4.42, 15.544], [-2.729, 8.778, 16.386], [-5.872, 11.909, 16.452], [-8.916, 15.036, 16.409], [-11.992, 18.087, 16.504], [0.325, 5.762, 16.404], [-4.718, 6.877, 16.382], [-7.794, 9.935, 16.4], [-10.851, 13.078, 16.404], [-13.964, 16.164, 16.506], [-1.564, 3.788, 16.43], [-5.26, 9.395, 17.234], [-8.371, 12.477, 17.265], [-11.438, 15.581, 17.312], [0.967, 3.24, 17.247], [-2.192, 6.275, 17.232], [-7.196, 7.466, 18.768], [-10.3, 10.565, 18.782], [-13.368, 13.655, 18.774], [-0.985, 1.267, 18.854], [-4.128, 4.334, 18.761], [-3.715, 7.848, 18.758], [-6.827, 10.918, 18.788], [-9.826, 14.098, 18.792], [-13.034, 17.116, 18.845], [-0.626, 4.724, 18.786], [-5.254, 9.395, 20.319], [-8.337, 12.484, 20.347], [-11.436, 15.603, 20.38], [0.91, 3.2, 20.383], [-2.197, 6.26, 20.289], [-4.724, 6.847, 21.096], [-7.762, 9.942, 21.154], [-10.869, 13.056, 21.033], [-13.974, 16.193, 21.279], [-1.603, 3.761, 21.18], [-2.763, 8.764, 21.157], [-5.835, 11.922, 21.148], [-8.904, 14.997, 21.218], [-12.036, 18.132, 21.142], [0.335, 5.723, 21.131], [-7.207, 7.387, 21.95], [-10.211, 10.625, 22.044], [-13.387, 13.663, 21.865], [-1.033, 1.234, 22.066], [-4.12, 4.376, 21.953]]}, "structure_relaxed_in_r2scan": {"lattice_angstrom": [[3.869, 3.869, 0.0], [-15.477, 15.477, 0.0], [1.972, -3.779, 38.598]], "species": ["La", "La", "La", "La", "La", "Pt", "Pt", "Pt", "Pt", "Pt", "Pt", "Pt", "Pt", "Pt", "Pt", "Pt", "Pt", "Pt", "Al", "Pt", "Pt", "Al", "Al", "Al", "Al", "P", "P", "Al", "Pt", "Al", "La", "Al", "P", "P", "P", "P", "Pt", "P", "P", "P", "Al", "Al", "Al", "Al", "Al", "Al", "Al", "Al", "P", "P", "P", "P", "P", "P", "P", "P", "Al", "Al", "Al", "Al", "Al", "Al", "Al", "Al", "P", "P", "P", "P", "P", "P", "P", "P", "Al", "Al", "Al", "Al", "Al", "Al", "Al", "Al", "P", "P", "P", "P", "P", "P", "P", "P", "Al", "Al", "Al", "Al", "Al", "Al", "Al", "Al", "P", "P", "P", "P", "P", "P", "P", "P", "Al", "Al", "Al", "Al", "Al", "Al", "Al", "Al", "P", "P", "P", "P", "P", "P", "P", "P", "Al", "Al", "Al", "Al", "Al", "Al", "Al", "Al", "P", "P", "P", "P", "P", "P", "P", "P", "Al", "Al", "Al", "Al", "Al", "Al", "Al", "Al", "P", "P", "P", "P", "P", "P", "P", "P", "Al", "Al", "Al", "Al", "Al", "Al", "Al", "Pt", "Al", "Al", "Pt", "Pt", "Pt", "Pt", "Pt", "Pt", "Pt", "Pt", "Pt", "Pt", "Pt", "Pt", "Pt", "Pt", "Al", "Pt", "Pt", "Pt", "Pt", "Pt", "La", "La", "La", "La", "La", "Pt", "Pt", "Pt", "Pt", "Pt", "Pt", "Pt", "Pt", "Pt", "Pt", "Pt", "Pt", "Pt", "Pt", "Pt", "Pt", "Pt", "Pt", "Pt", "Pt", "La", "La", "La", "La", "La", "Pt", "Pt", "Pt", "Pt", "Pt", "Pt", "Pt", "Pt", "Pt", "Pt", "Pt", "Pt", "Pt", "Pt", "Pt", "Pt", "Pt", "Pt", "Pt", "Pt", "Pt", "Pt", "Pt", "Pt", "Pt"], "cartesian_positions_angstrom": [[-4.131, 10.089, -15.413], [-7.291, 13.073, -15.384], [-10.178, 16.319, -15.309], [-1.197, 6.981, -15.274], [2.047, 3.924, -15.278], [-10.658, 12.628, -15.042], [-4.598, 6.641, -15.076], [-13.747, 16.132, -15.144], [-7.66, 9.654, -15.024], [-1.412, 3.327, -15.025], [-12.079, 14.476, -13.708], [-3.132, 4.943, -13.653], [-5.915, 8.245, -13.306], [-12.191, 17.241, -13.134], [-9.397, 11.047, -13.106], [-9.3, 14.01, -12.977], [-2.196, 9.179, -12.998], [-0.051, 2.045, -12.89], [-14.434, 15.299, -13.042], [-6.287, 11.139, -12.833], [0.979, 6.135, -12.899], [-0.814, 4.473, -12.889], [-11.648, 12.189, -12.692], [-8.228, 8.829, -12.704], [-3.686, 7.052, -12.549], [-7.142, 13.457, -12.267], [-4.362, 9.456, -12.251], [-0.376, 8.002, -11.643], [-9.848, 17.32, -11.578], [-11.277, 15.139, -11.548], [2.06, 3.714, -11.319], [-8.036, 11.123, -11.093], [-0.063, 5.898, -10.506], [-0.05, 1.94, -10.374], [-4.003, 6.073, -10.318], [-11.557, 13.108, -10.307], [-4.065, 10.842, -10.547], [-7.655, 9.224, -9.871], [-7.648, 13.194, -10.092], [-11.689, 16.954, -10.055], [-2.015, 5.917, -9.038], [-2.0, 2.122, -9.0], [-2.178, 9.963, -9.061], [-9.715, 13.507, -8.896], [-9.672, 17.309, -8.893], [-5.559, 9.766, -8.88], [1.745, 1.767, -8.832], [-9.607, 9.548, -8.647], [1.894, 3.897, -7.668], [-1.958, 7.889, -7.688], [-1.967, 3.989, -7.582], [-9.665, 11.601, -7.496], [-13.574, 15.36, -7.488], [-9.662, 15.409, -7.503], [-5.717, 7.822, -7.489], [-5.798, 11.532, -7.332], [-7.655, 7.753, -6.125], [-7.76, 11.593, -6.093], [-0.055, 7.776, -6.221], [-3.796, 7.736, -6.173], [-0.074, -0.014, -6.181], [-0.017, 3.886, -6.203], [-11.604, 11.597, -6.137], [-11.612, 15.469, -6.15], [-7.738, 9.673, -4.788], [-7.738, 13.542, -4.788], [-3.869, 5.804, -4.788], [-3.869, 9.673, -4.788], [0.0, 1.935, -4.788], [0.0, 5.804, -4.788], [-11.608, 13.542, -4.788], [-11.608, 17.412, -4.788], [-5.804, 5.804, -3.42], [-5.804, 9.673, -3.42], [1.935, 5.804, -3.42], [-1.935, 5.804, -3.42], [-9.673, 17.412, -3.42], [1.935, 1.935, -3.42], [-5.804, 13.542, -3.42], [-9.673, 13.542, -3.42], [-5.804, 7.738, -2.052], [-5.804, 11.608, -2.052], [-1.935, 3.869, -2.052], [-1.935, 7.738, -2.052], [-13.542, 15.477, -2.052], [1.935, 3.869, -2.052], [-9.673, 11.608, -2.052], [-9.673, 15.477, -2.052], [0.0, 7.738, -0.684], [-3.869, 7.738, -0.684], [0.0, 0.0, -0.684], [0.0, 3.869, -0.684], [-11.608, 11.608, -0.684], [-11.608, 15.477, -0.684], [-7.738, 7.738, -0.684], [-7.738, 11.608, -0.684], [-3.869, 5.804, 0.684], [-3.869, 9.673, 0.684], [0.0, 1.935, 0.684], [0.0, 5.804, 0.684], [-11.608, 13.542, 0.684], [-11.608, 17.412, 0.684], [-7.738, 9.673, 0.684], [-7.738, 13.542, 0.684], [1.935, 5.804, 2.052], [-1.935, 5.804, 2.052], [-9.673, 17.412, 2.052], [1.935, 1.935, 2.052], [-5.804, 13.542, 2.052], [-9.673, 13.542, 2.052], [-5.804, 5.804, 2.052], [-5.804, 9.673, 2.052], [-1.935, 3.869, 3.42], [-1.935, 7.738, 3.42], [-13.542, 15.477, 3.42], [1.935, 3.869, 3.42], [-9.673, 11.608, 3.42], [-9.673, 15.477, 3.42], [-5.804, 7.738, 3.42], [-5.804, 11.608, 3.42], [0.0, 0.0, 4.788], [0.0, 3.869, 4.788], [-11.608, 11.608, 4.788], [-11.608, 15.477, 4.788], [-7.738, 7.738, 4.788], [-7.738, 11.608, 4.788], [-3.869, 3.869, 4.788], [-3.869, 7.738, 4.788], [-0.034, 1.936, 6.15], [-0.045, 5.824, 6.185], [-11.607, 13.549, 6.151], [-11.577, 17.409, 6.133], [-7.684, 9.651, 6.175], [-7.783, 13.545, 6.132], [-3.85, 5.795, 6.186], [-3.871, 9.679, 6.18], [-5.823, 13.484, 7.422], [1.948, 1.934, 7.447], [-5.794, 5.799, 7.538], [-9.659, 17.382, 7.54], [-1.974, 1.984, 7.544], [-9.698, 13.627, 7.556], [-5.763, 9.648, 7.625], [-1.953, 5.789, 7.646], [-9.701, 11.57, 8.679], [-13.516, 15.491, 8.809], [1.869, 3.861, 8.783], [-2.012, 7.774, 8.974], [-5.927, 11.65, 8.931], [-5.738, 7.677, 9.007], [-9.7, 15.526, 8.996], [-1.872, 3.846, 9.029], [-0.058, 0.095, 10.05], [-7.748, 7.971, 10.113], [-0.048, 7.587, 10.171], [-11.425, 11.574, 10.256], [-8.094, 11.53, 10.352], [-11.944, 15.629, 10.58], [0.949, 3.455, 10.941], [-4.869, 6.786, 11.137], [-2.419, 6.069, 11.114], [-5.078, 9.245, 11.141], [-2.636, 8.543, 11.198], [-1.51, 3.551, 11.423], [-9.692, 15.813, 11.507], [-5.974, 12.054, 11.587], [-8.362, 13.514, 11.693], [-11.089, 13.531, 11.797], [-0.032, 5.776, 11.842], [-7.411, 9.692, 11.828], [-14.102, 16.481, 11.817], [-11.878, 17.847, 11.858], [-9.882, 10.928, 12.21], [2.549, 4.86, 12.315], [-3.619, 10.849, 12.365], [-3.902, 4.608, 12.481], [-13.376, 14.021, 12.661], [-11.944, 11.984, 13.898], [-2.412, 2.862, 13.987], [-5.69, 5.876, 13.947], [-8.837, 8.897, 14.009], [-14.957, 15.289, 14.102], [0.875, 3.15, 14.249], [-2.05, 6.371, 14.282], [-8.217, 12.429, 14.302], [-5.339, 9.265, 14.325], [-11.282, 15.643, 14.366], [-7.252, 7.397, 15.577], [-10.286, 10.574, 15.562], [-13.308, 13.7, 15.484], [-1.025, 1.264, 15.691], [-4.032, 4.416, 15.542], [-2.723, 8.784, 16.375], [-5.842, 11.93, 16.469], [-8.902, 15.041, 16.417], [-11.999, 18.093, 16.444], [0.342, 5.742, 16.368], [-4.711, 6.887, 16.367], [-7.77, 9.958, 16.358], [-10.829, 13.09, 16.344], [-13.95, 16.153, 16.486], [-1.558, 3.783, 16.419], [-5.259, 9.394, 17.252], [-8.365, 12.477, 17.262], [-11.444, 15.582, 17.294], [0.96, 3.209, 17.241], [-2.18, 6.282, 17.227], [-7.185, 7.465, 18.754], [-10.307, 10.561, 18.755], [-13.378, 13.647, 18.752], [-0.974, 1.261, 18.82], [-4.109, 4.328, 18.742], [-3.708, 7.848, 18.738], [-6.832, 10.92, 18.768], [-9.836, 14.088, 18.762], [-13.006, 17.129, 18.816], [-0.609, 4.735, 18.752], [-5.252, 9.396, 20.277], [-8.344, 12.48, 20.307], [-11.443, 15.584, 20.338], [0.922, 3.21, 20.332], [-2.181, 6.27, 20.252], [-4.715, 6.853, 21.076], [-7.771, 9.929, 21.112], [-10.878, 13.039, 20.979], [-13.964, 16.209, 21.244], [-1.586, 3.766, 21.137], [-2.759, 8.764, 21.132], [-5.844, 11.905, 21.129], [-8.916, 14.988, 21.19], [-12.02, 18.117, 21.1], [0.342, 5.728, 21.095], [-7.209, 7.381, 21.922], [-10.208, 10.602, 21.998], [-13.379, 13.672, 21.874], [-1.057, 1.205, 22.027], [-4.11, 4.378, 21.906]]}}, {"contact_face": "(10-11)", "contact_strains_percent": [0.8, -0.8], "area_angstrom2": 104.8, "formula": "Al63La12P56Pt59", "electron_barrier_eV": 0.87, "hole_barrier_eV": 1.39, "interface_energy_J_per_m2": 0.57, "rough_electron_barriers_at_the_semiconductors_upper_and_lower_faces_from_the_field_in_its_middle_eV": [0.8, 0.93], "k_mesh": [6, 2, 1], "largest_force_eV_per_angstrom": 0.08, "relaxation_settled": true, "thickest_mixed_layer_angstrom": 1.1, "contact_atoms": 71, "contact_atoms_over_3.6_angstrom_from_the_semiconductors": 39, "structure_from_the_learned_potential": {"lattice_angstrom": [[3.869, 3.869, 0.0], [-15.477, 11.608, 0.0], [5.908, -5.707, 35.513]], "species": ["Pt", "Pt", "Pt", "Pt", "Pt", "Pt", "Pt", "Pt", "Pt", "La", "La", "La", "Pt", "Pt", "Pt", "Pt", "Pt", "Pt", "Pt", "Pt", "Al", "Pt", "Al", "Al", "Al", "Al", "Al", "Al", "Pt", "Pt", "P", "P", "P", "P", "P", "P", "P", "Al", "Al", "Al", "Al", "Al", "Al", "Al", "P", "P", "P", "P", "P", "P", "P", "Al", "Al", "Al", "Al", "Al", "Al", "Al", "P", "P", "P", "P", "P", "P", "P", "Al", "Al", "Al", "Al", "Al", "Al", "Al", "P", "P", "P", "P", "P", "P", "P", "Al", "Al", "Al", "Al", "Al", "Al", "Al", "P", "P", "P", "P", "P", "P", "P", "Al", "Al", "Al", "Al", "Al", "Al", "Al", "P", "P", "P", "P", "P", "P", "P", "Al", "Al", "Al", "Al", "Al", "Al", "Al", "P", "P", "P", "P", "P", "P", "P", "Al", "Al", "Al", "Al", "Al", "Al", "Al", "P", "P", "P", "P", "P", "P", "P", "Al", "Al", "Al", "Al", "Pt", "Al", "Al", "Al", "Pt", "Pt", "Pt", "Pt", "Pt", "Pt", "Pt", "Pt", "La", "La", "La", "Pt", "Pt", "Pt", "Pt", "Pt", "Pt", "Pt", "Pt", "Pt", "La", "La", "La", "Pt", "Pt", "Pt", "Pt", "Pt", "Pt", "Pt", "Pt", "Pt", "Pt", "Pt", "Pt", "Pt", "Pt", "Pt", "La", "La", "La", "Pt", "Pt", "Pt", "Pt", "Pt", "Pt"], "cartesian_positions_angstrom": [[-6.136, 6.15, -15.962], [-8.63, 12.555, -15.914], [0.362, 3.464, -15.766], [-7.991, 7.939, -15.324], [-10.571, 14.284, -15.247], [-1.481, 5.339, -15.191], [-9.94, 9.648, -14.836], [-0.796, 0.74, -14.747], [-3.446, 7.054, -14.619], [-4.739, 4.45, -14.032], [-6.88, 10.596, -14.04], [-13.43, 13.327, -13.916], [-4.004, 9.576, -13.869], [-10.188, 12.085, -13.679], [-5.91, 7.64, -13.63], [-12.261, 10.316, -13.635], [-1.327, 3.098, -13.541], [0.673, 4.953, -13.421], [-11.016, 14.484, -12.52], [-2.225, 5.432, -12.358], [-0.923, 0.872, -12.247], [-9.297, 9.97, -12.168], [-3.9, 7.678, -12.095], [-7.813, 7.57, -12.035], [-8.546, 12.428, -11.894], [-3.1, 3.034, -11.82], [-11.466, 11.407, -11.563], [-0.282, 4.082, -11.382], [-6.378, 11.518, -11.017], [-1.416, 7.75, -10.943], [-3.828, 5.751, -10.564], [-3.75, 9.546, -10.502], [-7.692, 9.588, -10.483], [-11.617, 13.527, -10.457], [-0.09, 2.011, -10.269], [-11.651, 9.668, -9.97], [0.012, 5.856, -9.855], [-5.679, 9.68, -9.073], [1.944, 1.936, -9.027], [-5.794, 5.751, -9.004], [-9.518, 9.609, -8.891], [-9.836, 13.525, -8.843], [-2.113, 5.872, -8.835], [-1.841, 1.987, -8.69], [-5.788, 7.734, -7.656], [-13.565, 11.647, -7.559], [-9.615, 7.666, -7.543], [1.95, 3.814, -7.523], [-9.67, 11.569, -7.522], [-1.985, 7.796, -7.478], [-1.95, 3.949, -7.436], [-7.711, 11.607, -6.171], [-3.924, 7.754, -6.155], [-7.691, 7.727, -6.179], [0.019, 3.88, -6.135], [-3.902, 3.868, -6.124], [-11.617, 11.593, -6.165], [-11.6, 15.478, -6.146], [-11.608, 9.673, -4.788], [-3.869, 9.673, -4.788], [-7.738, 9.673, -4.788], [0.0, 5.804, -4.788], [-3.869, 5.804, -4.788], [-11.608, 13.542, -4.788], [0.0, 1.935, -4.788], [-5.804, 9.673, -3.42], [-1.935, 5.804, -3.42], [-5.804, 5.804, -3.42], [-13.542, 13.542, -3.42], [-1.935, 1.935, -3.42], [-9.673, 9.673, -3.42], [-9.673, 13.542, -3.42], [-9.673, 7.738, -2.052], [-1.935, 7.738, -2.052], [-5.804, 7.738, -2.052], [1.935, 3.869, -2.052], [-1.935, 3.869, -2.052], [-9.673, 11.608, -2.052], [-13.542, 11.608, -2.052], [-3.869, 7.738, -0.684], [0.0, 3.869, -0.684], [-3.869, 3.869, -0.684], [-11.608, 11.608, -0.684], [-11.608, 15.477, -0.684], [-7.738, 7.738, -0.684], [-7.738, 11.608, -0.684], [-3.869, 9.673, 0.684], [0.0, 5.804, 0.684], [-3.869, 5.804, 0.684], [-11.608, 13.542, 0.684], [0.0, 1.935, 0.684], [-7.738, 9.673, 0.684], [-11.608, 9.673, 0.684], [-1.935, 5.804, 2.052], [1.935, 1.935, 2.052], [-1.935, 1.935, 2.052], [-9.673, 9.673, 2.052], [-9.673, 13.542, 2.052], [-5.804, 5.804, 2.052], [-5.804, 9.673, 2.052], [-1.935, 7.738, 3.42], [1.935, 3.869, 3.42], [-1.935, 3.869, 3.42], [-9.673, 11.608, 3.42], [-13.542, 11.608, 3.42], [-5.804, 7.738, 3.42], [-9.673, 7.738, 3.42], [0.0, 3.869, 4.788], [-11.608, 11.608, 4.788], [-11.608, 15.477, 4.788], [-7.738, 7.738, 4.788], [-7.738, 11.608, 4.788], [-3.869, 3.869, 4.788], [-3.869, 7.738, 4.788], [0.022, 5.793, 6.225], [-11.608, 13.549, 6.118], [-0.04, 1.972, 6.138], [-7.726, 9.668, 6.193], [-11.577, 9.679, 6.157], [-3.87, 5.792, 6.172], [-3.872, 9.644, 6.164], [1.914, 2.106, 7.41], [-9.668, 13.426, 7.463], [-1.881, 1.992, 7.607], [-5.815, 5.726, 7.547], [-9.659, 9.764, 7.576], [-5.774, 9.582, 7.579], [-1.965, 5.748, 7.576], [-13.587, 11.661, 8.469], [-9.817, 7.746, 8.767], [-5.798, 7.62, 8.942], [-1.809, 3.892, 9.101], [-2.007, 7.67, 9.011], [2.02, 3.917, 9.053], [-9.73, 11.667, 9.115], [0.083, 6.617, 9.817], [-7.921, 8.06, 10.012], [-11.266, 15.019, 10.098], [-11.964, 11.532, 10.119], [0.124, 4.174, 10.492], [-7.301, 11.369, 10.684], [-4.71, 5.011, 10.718], [1.576, 2.235, 10.918], [-9.029, 13.103, 10.945], [-6.132, 6.875, 11.194], [-2.442, 4.53, 11.521], [-11.635, 13.43, 11.884], [-7.251, 9.276, 12.012], [-13.71, 11.638, 12.065], [-0.556, 6.547, 12.139], [-8.988, 7.143, 12.172], [-3.746, 8.125, 12.279], [-1.45, 1.565, 12.419], [-10.24, 10.439, 12.534], [-7.49, 11.632, 13.26], [-4.754, 5.166, 13.16], [1.556, 2.476, 13.318], [-0.484, 4.267, 13.582], [-9.477, 13.371, 13.754], [-6.733, 7.048, 13.76], [-2.304, 6.145, 14.158], [-11.411, 15.135, 14.269], [-8.64, 8.766, 14.408], [-3.477, 3.482, 15.379], [-12.466, 12.448, 15.453], [-5.966, 9.954, 15.448], [-0.185, 2.181, 15.327], [-9.144, 11.235, 15.431], [-2.649, 8.67, 15.289], [1.69, 4.206, 15.348], [-11.126, 9.358, 15.44], [-4.639, 6.81, 15.354], [-0.749, 4.599, 16.338], [-9.725, 13.629, 16.456], [-7.093, 7.18, 16.465], [-2.497, 6.516, 16.9], [0.035, 0.016, 16.93], [-8.938, 9.074, 17.056], [-1.774, 1.942, 17.486], [-10.769, 10.939, 17.63], [-4.295, 8.415, 17.522], [-5.414, 5.654, 18.509], [1.009, 3.042, 18.471], [-8.053, 12.085, 18.602], [-2.352, 4.354, 18.536], [-11.393, 13.368, 18.611], [-8.696, 6.914, 18.657], [-0.348, 6.203, 18.511], [-13.251, 11.386, 18.609], [-6.761, 8.828, 18.621]]}, "structure_relaxed_in_r2scan": {"lattice_angstrom": [[3.869, 3.869, 0.0], [-15.477, 11.608, 0.0], [5.99, -5.75, 35.475]], "species": ["Pt", "Pt", "Pt", "Pt", "Pt", "Pt", "Pt", "Pt", "Pt", "La", "La", "La", "Pt", "Pt", "Pt", "Pt", "Pt", "Pt", "Pt", "Pt", "Al", "Pt", "Al", "Al", "Al", "Al", "Al", "Al", "Pt", "Pt", "P", "P", "P", "P", "P", "P", "P", "Al", "Al", "Al", "Al", "Al", "Al", "Al", "P", "P", "P", "P", "P", "P", "P", "Al", "Al", "Al", "Al", "Al", "Al", "Al", "P", "P", "P", "P", "P", "P", "P", "Al", "Al", "Al", "Al", "Al", "Al", "Al", "P", "P", "P", "P", "P", "P", "P", "Al", "Al", "Al", "Al", "Al", "Al", "Al", "P", "P", "P", "P", "P", "P", "P", "Al", "Al", "Al", "Al", "Al", "Al", "Al", "P", "P", "P", "P", "P", "P", "P", "Al", "Al", "Al", "Al", "Al", "Al", "Al", "P", "P", "P", "P", "P", "P", "P", "Al", "Al", "Al", "Al", "Al", "Al", "Al", "P", "P", "P", "P", "P", "P", "P", "Al", "Al", "Al", "Al", "Pt", "Al", "Al", "Al", "Pt", "Pt", "Pt", "Pt", "Pt", "Pt", "Pt", "Pt", "La", "La", "La", "Pt", "Pt", "Pt", "Pt", "Pt", "Pt", "Pt", "Pt", "Pt", "La", "La", "La", "Pt", "Pt", "Pt", "Pt", "Pt", "Pt", "Pt", "Pt", "Pt", "Pt", "Pt", "Pt", "Pt", "Pt", "Pt", "La", "La", "La", "Pt", "Pt", "Pt", "Pt", "Pt", "Pt"], "cartesian_positions_angstrom": [[-6.189, 6.131, -15.962], [-8.673, 12.584, -15.911], [0.287, 3.441, -15.73], [-8.015, 7.937, -15.31], [-10.575, 14.317, -15.208], [-1.484, 5.366, -15.188], [-9.929, 9.661, -14.78], [-0.832, 0.748, -14.704], [-3.47, 7.094, -14.664], [-4.673, 4.443, -14.09], [-6.96, 10.608, -14.056], [-13.455, 13.352, -13.917], [-4.029, 9.572, -13.886], [-10.154, 12.133, -13.653], [-5.916, 7.64, -13.666], [-12.251, 10.364, -13.616], [-1.376, 3.104, -13.48], [0.606, 5.006, -13.434], [-11.054, 14.503, -12.479], [-2.129, 5.492, -12.304], [-1.002, 0.866, -12.208], [-9.426, 9.961, -12.068], [-3.956, 7.774, -12.059], [-7.797, 7.501, -12.011], [-8.504, 12.437, -11.857], [-3.197, 3.056, -11.748], [-11.47, 11.475, -11.55], [-0.235, 4.027, -11.373], [-6.354, 11.393, -11.147], [-1.499, 7.959, -11.153], [-3.826, 5.823, -10.618], [-3.777, 9.57, -10.418], [-7.657, 9.498, -10.556], [-11.63, 13.562, -10.421], [-0.082, 1.968, -10.263], [-11.74, 9.761, -9.959], [0.128, 5.744, -9.824], [-5.715, 9.697, -9.036], [1.938, 1.928, -8.995], [-5.783, 5.756, -8.993], [-9.576, 9.587, -9.015], [-9.864, 13.544, -8.799], [-2.027, 5.878, -8.925], [-1.792, 1.932, -8.637], [-5.785, 7.737, -7.643], [-13.571, 11.652, -7.522], [-9.633, 7.701, -7.559], [1.976, 3.78, -7.472], [-9.667, 11.536, -7.563], [-1.959, 7.776, -7.509], [-1.943, 3.957, -7.472], [-7.725, 11.61, -6.188], [-3.902, 7.751, -6.171], [-7.703, 7.729, -6.19], [0.011, 3.884, -6.144], [-3.886, 3.865, -6.144], [-11.601, 11.588, -6.178], [-11.59, 15.473, -6.12], [-11.608, 9.673, -4.788], [-3.869, 9.673, -4.788], [-7.738, 9.673, -4.788], [0.0, 5.804, -4.788], [-3.869, 5.804, -4.788], [-11.608, 13.542, -4.788], [0.0, 1.935, -4.788], [-5.804, 9.673, -3.42], [-1.935, 5.804, -3.42], [-5.804, 5.804, -3.42], [-13.542, 13.542, -3.42], [-1.935, 1.935, -3.42], [-9.673, 9.673, -3.42], [-9.673, 13.542, -3.42], [-9.673, 7.738, -2.052], [-1.935, 7.738, -2.052], [-5.804, 7.738, -2.052], [1.935, 3.869, -2.052], [-1.935, 3.869, -2.052], [-9.673, 11.608, -2.052], [-13.542, 11.608, -2.052], [-3.869, 7.738, -0.684], [0.0, 3.869, -0.684], [-3.869, 3.869, -0.684], [-11.608, 11.608, -0.684], [-11.608, 15.477, -0.684], [-7.738, 7.738, -0.684], [-7.738, 11.608, -0.684], [-3.869, 9.673, 0.684], [0.0, 5.804, 0.684], [-3.869, 5.804, 0.684], [-11.608, 13.542, 0.684], [0.0, 1.935, 0.684], [-7.738, 9.673, 0.684], [-11.608, 9.673, 0.684], [-1.935, 5.804, 2.052], [1.935, 1.935, 2.052], [-1.935, 1.935, 2.052], [-9.673, 9.673, 2.052], [-9.673, 13.542, 2.052], [-5.804, 5.804, 2.052], [-5.804, 9.673, 2.052], [-1.935, 7.738, 3.42], [1.935, 3.869, 3.42], [-1.935, 3.869, 3.42], [-9.673, 11.608, 3.42], [-13.542, 11.608, 3.42], [-5.804, 7.738, 3.42], [-9.673, 7.738, 3.42], [0.0, 3.869, 4.788], [-11.608, 11.608, 4.788], [-11.608, 15.477, 4.788], [-7.738, 7.738, 4.788], [-7.738, 11.608, 4.788], [-3.869, 3.869, 4.788], [-3.869, 7.738, 4.788], [0.002, 5.797, 6.216], [-11.601, 13.552, 6.117], [-0.022, 1.963, 6.12], [-7.733, 9.67, 6.191], [-11.578, 9.677, 6.162], [-3.874, 5.797, 6.167], [-3.877, 9.647, 6.156], [1.921, 2.132, 7.414], [-9.673, 13.449, 7.475], [-1.88, 1.995, 7.563], [-5.819, 5.706, 7.536], [-9.665, 9.751, 7.583], [-5.777, 9.585, 7.576], [-1.978, 5.759, 7.585], [-13.582, 11.685, 8.472], [-9.858, 7.737, 8.778], [-5.902, 7.613, 8.901], [-1.854, 3.866, 9.025], [-1.992, 7.691, 9.039], [2.011, 3.948, 9.02], [-9.762, 11.67, 9.107], [0.103, 6.597, 9.834], [-7.959, 8.009, 10.052], [-11.311, 15.179, 10.095], [-11.96, 11.641, 10.127], [0.088, 4.165, 10.438], [-7.323, 11.325, 10.699], [-4.638, 5.026, 10.731], [1.543, 2.232, 10.928], [-9.032, 13.099, 10.903], [-6.015, 6.938, 11.169], [-2.392, 4.559, 11.639], [-11.631, 13.544, 11.863], [-7.278, 9.25, 12.051], [-13.589, 11.627, 12.082], [-0.528, 6.585, 12.171], [-9.016, 7.128, 12.208], [-3.697, 8.144, 12.322], [-1.444, 1.526, 12.457], [-10.259, 10.461, 12.599], [-7.506, 11.618, 13.277], [-4.749, 5.209, 13.171], [1.533, 2.423, 13.345], [-0.446, 4.295, 13.617], [-9.473, 13.365, 13.763], [-6.737, 7.057, 13.736], [-2.288, 6.144, 14.178], [-11.372, 15.165, 14.245], [-8.663, 8.726, 14.428], [-3.438, 3.469, 15.415], [-12.428, 12.429, 15.463], [-5.993, 9.932, 15.513], [-0.188, 2.183, 15.328], [-9.143, 11.211, 15.434], [-2.626, 8.664, 15.282], [1.709, 4.186, 15.344], [-11.125, 9.328, 15.459], [-4.648, 6.823, 15.363], [-0.716, 4.592, 16.35], [-9.726, 13.607, 16.431], [-7.098, 7.157, 16.452], [-2.475, 6.495, 16.887], [0.068, 0.0, 16.899], [-8.891, 9.063, 17.069], [-1.753, 1.903, 17.483], [-10.739, 10.883, 17.628], [-4.261, 8.38, 17.522], [-5.375, 5.644, 18.539], [1.027, 2.991, 18.405], [-8.035, 12.036, 18.578], [-2.322, 4.334, 18.534], [-11.363, 13.331, 18.572], [-8.642, 6.88, 18.665], [-0.313, 6.194, 18.498], [-13.207, 11.344, 18.567], [-6.708, 8.792, 18.626]]}}], "notes_on_the_results": {"notes": ["in 2 of its 3 cells the two crystals have mixed, so the interface isn't abrupt: the barrier there is that of the mixed layer found, and not of the contact's own crystal and face, and the interface energy includes the heat of that reaction, as far as this thin cell and short search let it go", "the search could add or remove atoms at the chemical potentials given, as if from a reservoir, and the interface energy includes what that gained; had the two crystals been their only source, with pure elements left over, the same cells would give 0.87 J/m², or less if those elements reacted in turn"]}, "run_times": ["structure search with the learned potential PET-MAD, 4 runs (146 to 237 atoms): 485 to 1,156 s each on 16 vCPUs (AMD EPYC, Intel Xeon).", "r²SCAN relaxation in our DFT code, 3 runs (146 to 237 atoms): 298 to 833 s each on 16 vCPUs (AMD EPYC).", "r²SCAN single point in our DFT code (146 atoms): 515 s on 16 vCPUs (AMD EPYC).", "r²SCAN single point in our DFT code (237 atoms): 287 s on 60 vCPUs (Intel Xeon).", "r²SCAN single point in our DFT code (190 atoms): 218 s on 16 vCPUs (AMD EPYC)."]}